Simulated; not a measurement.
{"reaction": "BiH2(SMe) → BiH + MeSH", "what": "Reductive elimination of H–SMe from dihydrido(methanethiolato)bismuth, in the gas", "ligands": {"SMe": "methanethiolato"}, "about": "Each species is calculated as one uncharged molecule in vacuum, in its lowest form found, whatever its form in a real solid, liquid or vapour. Molecules are chosen to fill series, and some have never been made.", "series": ["Reductive elimination of H–SMe from MH2(SMe), in the gas", "Reductive elimination of H–X from BiH2X, in the gas"], "method": {"program": "The DFT code, in Gaussian basis sets, with all electrons and scalar relativity (X2C).", "structures": "Shapes, conformers and spins were searched with the learned potential OrbMol-v2. The lowest few of each spin were then relaxed in PBE0-D3(BJ), which also gave the harmonic vibrations. That used x2c-TZVPPall on C and H, and the energies' basis on other atoms.", "energies": "Single points on those structures, each with a search for lower electronic states, in x2c-TZVPPall (quadruple zeta from K on) with added diffuse functions, and with no counterpoise correction. Open shells are unrestricted, and so is a singlet where that lowers it. Each species has the spin that is lowest in ωB97M-V, which is the main method. ωB97M(2) is a double hybrid.", "CCSD(T)": "On restricted Hartree–Fock orbitals, in x2c-TZVPPall, plus MP2's change on going to x2c-QZVPPall with added diffuse functions. Hf to Hg instead have cc-pwCVTZ-PP and cc-pwCVQZ-PP, with core potentials. The valence is correlated, with any shells just under it, and the rest is frozen. It isn't extrapolated to a complete basis.", "thermal_terms": "An ideal gas at 1 bar, of rigid rotors with PBE0-D3(BJ)'s unscaled harmonic vibrations. The entropy of modes under about 100 cm⁻¹ is damped by Grimme's formula. Only one conformer counts, so entropies and free energies of floppy molecules are rough. All the methods share these terms, and the spin–orbit shift.", "charges_and_bond_orders": "Intrinsic charges and spin populations come from the DFT code's own form of intrinsic atomic orbitals, and bond orders are Wiberg–Mayer indices in similar orbitals.", "spin_orbit_coupling": "Its shift is that of self-consistent two-component PBE0, in a triple-zeta basis with spin–orbit core potentials on heavy atoms. A light degenerate radical has its first-order lowering instead, and a free F, Cl or Br atom has its hydride's shift plus that lowering (an atom's from the DFT code's built-in PBE atom)."}, "check_against_measurements": "This reaction counts as unchecked, as the check had too few cases like it. On 16 measured enthalpies of reductive elimination (of H2, CH4, SiH4 or a halogen, mostly from groups 13 and 14), ωB97M-V is off by a mean of 11 kJ/mol (3.7%), and passes the marks that were set beforehand.", "check_of_the_search": "Of 139 random reactions that were searched again, with 2.5 times the effort and other random starts, 0 of 263 species and 2 of 32 saddles came out over 4 kJ/mol lower. The largest fall in a barrier was 41 kJ/mol (13%). The reaction enthalpies moved by a mean of 0.1 kJ/mol (0.04%). That leaves out 1 whose repeat hadn't ended.", "doubts": ["BiH has a degenerate ground state, whose spin–orbit lowering (about 30 kJ/mol to first order) is treated only roughly, and may be missed in part or wholly. Every method shares that error."], "products_less_reactants": {"enthalpy_at_298_K_kJ_per_mol": {"ωB97M-V": 48.5, "PBE0-D3(BJ)": 59.3, "r²SCAN-D4": 53.5, "ωB97M(2)": 51.2, "CCSD(T)": 49.2}, "agreement": "The 5 values agree on its sign. They span 11 kJ/mol, or 22% of ωB97M-V's.", "its_parts_kJ_per_mol": {"ωB97M-V electronic energy": 92.2, "spin–orbit shift": -43.6, "PBE0-D3(BJ) zero-point energy": -3.1, "heating to 298 K": 3.0}, "PBE0-D3(BJ)_entropy_at_298_K_J_per_mol_K": 134, "ωB97M-V_Gibbs_energy_at_1_bar_kJ_per_mol": {"298 K": 9, "500 K": -18, "700 K": -44}, "D3(BJ)_dispersion's_part_of_PBE0's_value_kJ_per_mol": 9.1}, "barrier": {"path": "One step, in the reactant's spin, in which a hydrogen moves from the centre to the ligand, which leaves. No other mechanism was searched, and one may be faster. No saddle in the product's spin was searched, nor the crossing to it, so the real rate may be higher or lower by powers of ten.", "search": "It's the lowest found in 16 tries with the learned potential OrbMol-v2, refined in PBE0-D3(BJ). It was followed downhill to both sides in PBE0-D3(BJ) too.", "check_against_measurements": "This reaction counts as unchecked, as the check had too few cases like it. A check on 9 measured activation energies (of β-hydride elimination from alkyls of B, Al and Ga, and of the decay of SiH4, Si2H6 and GeH4) missed its marks, as only 5 gave a saddle in PBE0. With ωB97M-V added for such saddles, 9 of the same cases give one, and ωB97M-V is off by a mean of 10 kJ/mol (6.3%), and most on Si2H6, whose saddle lies under its products. Its changes between like molecules are 83% off, and too few are clear for a verdict.", "notes": ["The saddle is a singlet, and leads to products of that spin or to their complex. Reaching the triplet product needs a change of spin, and a saddle in that spin may lie lower."], "from_the_separate_reactants_to_the_saddle_without_tunnelling": {"enthalpy_at_298_K_kJ_per_mol": {"ωB97M-V": 122.1, "PBE0-D3(BJ)": 109.9, "r²SCAN-D4": 106.6, "ωB97M(2)": 119.2, "CCSD(T)": 114.7}, "agreement": "The 5 values agree on its sign. They span 15 kJ/mol, or 13% of ωB97M-V's.", "its_parts_kJ_per_mol": {"ωB97M-V electronic energy": 145.9, "spin–orbit shift": -18.6, "PBE0-D3(BJ) zero-point energy": -4.7, "heating to 298 K": -0.6}, "PBE0-D3(BJ)_entropy_at_298_K_J_per_mol_K": 3, "ωB97M-V_Gibbs_energy_at_1_bar_kJ_per_mol": {"298 K": 121, "500 K": 121, "700 K": 121}, "D3(BJ)_dispersion's_part_of_PBE0's_value_kJ_per_mol": -0.1}, "saddle_in_PBE0-D3(BJ)": {"imaginary_wavenumber_cm⁻¹": 881, "breaking": [{"bond": "Bi–H", "length_Å": 1.947, "order": 0.58}, {"bond": "Bi–S", "length_Å": 2.682, "order": 0.89}], "forming": [{"bond": "S–H", "length_Å": 1.658, "order": 0.41}], "moving_hydrogen's_intrinsic_charge_e": 0.06, "centre's_intrinsic_charge_e": 0.1, "atoms_Å": "Bi 0.000 0.000 0.000; H -0.742 -0.956 1.525; H -0.377 -1.503 -0.891; C -1.964 0.957 2.566; S -2.279 -0.354 1.369; H -0.932 0.899 2.922; H -2.139 1.934 2.118; H -2.639 0.814 3.409"}}, "rates": {"method": "Transition-state theory for this one path, with no tunnelling or recrossing. It's capped where the step or its reverse would outrun the collisions of hard spheres 5 Å across. No saddle in the product's spin was searched, nor the crossing to it, so the real rate may be higher or lower by powers of ten. It's the forward rate alone, in the high-pressure limit, so a small molecule at a reactor's pressure can be far slower, and a surface far faster. The rates aren't checked against measurements, and an error of 10 kJ/mol changes one 8-fold at 300 °C. The methods share their entropies, whose error can be tenfold too, and isn't in the spread.", "200 °C": {"log10_of_the_rate_per_s": {"ωB97M-V": -0.3, "PBE0-D3(BJ)": 1.0, "r²SCAN-D4": 1.4, "ωB97M(2)": 0.0, "CCSD(T)": 0.5}, "spread_across_methods_in_powers_of_ten": 1.7, "in_ωB97M-V": {"set_by": "the saddle", "ΔH_kJ_per_mol": 121, "log10_of_the_prefactor_of_exp(−ΔH/RT)_per_s": 13.0}}, "300 °C": {"log10_of_the_rate_per_s": {"ωB97M-V": 2.1, "PBE0-D3(BJ)": 3.2, "r²SCAN-D4": 3.5, "ωB97M(2)": 2.3, "CCSD(T)": 2.7}, "spread_across_methods_in_powers_of_ten": 1.4, "in_ωB97M-V": {"set_by": "the saddle", "ΔH_kJ_per_mol": 120, "log10_of_the_prefactor_of_exp(−ΔH/RT)_per_s": 13.0}}, "400 °C": {"log10_of_the_rate_per_s": {"ωB97M-V": 3.8, "PBE0-D3(BJ)": 4.7, "r²SCAN-D4": 5.0, "ωB97M(2)": 4.0, "CCSD(T)": 4.3}, "spread_across_methods_in_powers_of_ten": 1.2, "in_ωB97M-V": {"set_by": "the saddle", "ΔH_kJ_per_mol": 120, "log10_of_the_prefactor_of_exp(−ΔH/RT)_per_s": 13.1}}}, "species": [{"species": "BiH2(SMe)", "name": "dihydrido(methanethiolato)bismuth", "formula": "CH5BiS", "spin": "singlet", "starts_relaxed": {"by the learned potential": 24, "by DFT, until clearly higher": 4}, "in_PBE0-D3(BJ)": {"bonds_to_the_centre": [{"ligand": "H", "count": 2, "distances_Å": {"Bi–H": 1.795}, "bond_order": 0.95, "relaxed_force_constant_N_per_m": 190, "ligand's_intrinsic_charge_e": -0.12}, {"ligand": "SMe", "count": 1, "distances_Å": {"Bi–S": 2.504}, "bond_order": 0.96, "relaxed_force_constant_N_per_m": 167, "ligand's_intrinsic_charge_e": -0.23}], "angles_degrees": {"H–Bi–H": [89], "H–Bi–S": [94]}, "centre's_charge_e": {"intrinsic": 0.46, "Bader": 0.94}, "dipole_moment_D": 1.37, "highest_filled_level_eV": -6.6, "orbital_gap_eV": 5.38, "zero_point_energy_kJ_per_mol": 135.1, "entropy_at_298_K_J_per_mol_K": 334, "strongest_harmonic_infrared_bands_[cm⁻¹,km/mol]": [[320, 26], [573, 41], [778, 25], [1797, 436], [3054, 20]], "atoms_Å": "Bi 0.000 0.000 0.000; H -0.836 1.582 -0.141; H 1.350 0.819 0.853; C -1.069 0.929 3.064; S -1.178 -0.614 2.123; H -1.565 0.752 4.019; H -0.030 1.202 3.246; H -1.576 1.741 2.543"}}, {"species": "BiH", "name": "bismuth monohydride", "formula": "HBi", "spin": "triplet", "⟨S²⟩_in_ωB97M-V": 2.005, "spins_tried": ["singlet", "triplet"], "starts_relaxed": {"by the learned potential": 18, "by DFT, until clearly higher": 2}, "in_PBE0-D3(BJ)": {"bonds_to_the_centre": [{"ligand": "H", "count": 1, "distances_Å": {"Bi–H": 1.792}, "bond_order": 0.99, "relaxed_force_constant_N_per_m": 194, "ligand's_intrinsic_charge_e": -0.09}], "centre's_charge_e": {"intrinsic": 0.09, "Bader": 0.29}, "centre's_intrinsic_spin_population": 2.06, "dipole_moment_D": 0.66, "highest_filled_level_eV": -6.15, "orbital_gap_eV": 3.42, "zero_point_energy_kJ_per_mol": 10.8, "entropy_at_298_K_J_per_mol_K": 214, "strongest_harmonic_infrared_bands_[cm⁻¹,km/mol]": [[1811, 232]], "atoms_Å": "Bi 0.000 0.000 0.000; H -0.210 0.771 1.604"}}, {"species": "MeSH", "name": "methanethiol", "formula": "CH4S", "smiles": "CS", "spin": "singlet"}], "run_times": ["search over shapes, conformers and spins, with the learned potential OrbMol-v2, 3 runs (2 to 8 atoms): 14 to 29 s each on 4 vCPUs (AMD EPYC).", "PBE0-D3(BJ) relaxations and vibrations, in the DFT code, 3 runs (2 to 8 atoms): 24 to 293 s each on 4 vCPUs (AMD EPYC).", "single points in four functionals, with PBE0's charges and bond orders, in the DFT code, 4 runs (2 to 8 atoms): 19 to 132 s each on 4 vCPUs (AMD EPYC).", "PBE0 single points without and with spin–orbit coupling, in the DFT code, 4 runs (2 to 8 atoms): 5 to 11 s each on 4 vCPUs (AMD EPYC).", "CCSD(T) in a triple-zeta basis, and MP2 in a quadruple-zeta one, in the DFT code, 2 runs (8 atoms): 17 to 22 s each on 16 vCPUs (AMD EPYC).", "CCSD(T) in a triple-zeta basis, and MP2 in a quadruple-zeta one, in the DFT code, 2 runs (2 to 6 atoms): 8 to 13 s each on 4 vCPUs (AMD EPYC).", "search for the saddle point, with the learned potential OrbMol-v2 (8 atoms): 89 s on 4 vCPUs (AMD EPYC).", "PBE0-D3(BJ) saddle search and vibrations, in the DFT code (8 atoms): 324 s on 4 vCPUs (AMD EPYC)."]}